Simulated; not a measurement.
{"formula": "LiWSb2O8", "space_group": "Cmmm", "property": "band gap", "method": {"name": "HSE06, without phonons or spin–orbit coupling", "program": "dft", "known_error": "In our one test on a magnet of a 4d or 5d metal HSE06's gap was about 2 eV wider than the measured one, and in 44 magnetic insulators of 3d metals it missed by 0.7 eV on average."}, "notes": ["Whether the gap is direct is judged in the zone of the magnetic cell, which is twice as large as the crystal's primitive cell and folds its bands.", "Spin–orbit coupling, which is left out, may change this gap.", "An atomic sphere holds only a third to three quarters of a 4d or 5d ion's spin.", "The remaining notes are on the crystal's structure and ground state.", "The gap in r²SCAN+U may be too narrow, but a U on Mo or W can also open a gap in a crystal that is really a metal.", "The magnetic orders were compared without spin–orbit coupling, which is strong on W, and can change which is lowest.", "r²SCAN+U can choose the wrong magnetic order, or give one to a crystal that really has none.", "A U can give moments to a compound with one d electron that really has none, as it does the metal SrVO₃, and VO₂, whose ions really pair."], "caution": "Some of these results are doubtful; see the notes after them.", "values": {"band_gap_eV": 0.3, "gap_type": "indirect", "least_direct_gap_eV": 0.55, "band_gap_with_spin_orbit_eV": null, "sizes_of_the_largest_moments_within_atomic_spheres_μB": {"W": 0.41}}, "structure": {"cell": {"a": 6.594, "b": 6.697, "c": 6.141}, "sites": [["Li", "2a", 0, 0, 0], ["W", "2d", 0, 0, 0.5], ["Sb", "4l", 0, 0.5, 0.2427], ["O", "4i", 0, 0.3074, 0], ["O", "4j", 0, 0.3045, 0.5], ["O", "8o", 0.2044, 0, 0.2738]], "relaxed_in": "r²SCAN+U (U = 3 eV on W)", "starting_structure": "a calculated one from the Alexandria database"}, "ground_state": {"method": "r²SCAN+U", "program": "dft", "energy_above_hull_meV_per_atom": 91, "band_gap_eV": 0.38, "band_gap_with_spin_orbit_eV": 0.4, "magnetic_order": "antiferromagnetic"}, "notes_on_the_results": {"notes": ["Those differ slightly, which adds to the error of any difference between the runs, and can by itself fail a check.", "HSE06's state is the lower of two that were found with the d or f orbitals filled differently, by 9 meV per atom.", "HSE06 can hold up moments and open a false gap in a compound of a 4d or 5d metal that is really a metal, as many ruthenates and molybdates are.", "HSE06 with spin–orbit coupling isn't set up here for magnets. The change that the coupling makes in r²SCAN+U would leave a gap of 0.32 eV, but what it does to this partly filled shell there needn't hold in HSE06."]}, "run_times": {"this_property": ["HSE06 single point with band energies, 2 runs (24 atoms, 32 k-points, bands at 4 k-points, spin-polarised): 69 to 91 s each on 16 vCPUs (Intel Xeon).", "PBEsol+U single point (24 atoms, 16 k-points, spin-polarised): 21 s on 4 vCPUs (Intel Xeon).", "PBEsol+U search for the lowest filling of the orbitals (24 atoms, 16 k-points, spin-polarised, light settings): 6.1 min on 4 vCPUs (Intel Xeon).", "PBEsol+U single point (24 atoms, 16 k-points, spin-polarised): 11 s on 4 vCPUs (Intel Xeon).", "Together these used 69 vCPU-minutes."]}}